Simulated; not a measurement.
{"formula": "PrFe2Ge2", "space_group": "I4/mmm", "property": "orbital make-up of the electronic states", "method": {"name": "r²SCAN, with Löwdin's projections of the states", "program": "our DFT code", "known_error": "In our tests on 61 crystals, our DFT code and VASP agreed within 0.05 eV on a centre and 1 point on a share nine times in ten, but another choice of orbitals often changes a share by 10 to 60% of itself, and typically moves a centre by 0.1 eV, or by 0.3 for an early metal's d and 0.7 for a metal's p."}, "notes": ["Our DFT code projects the states on free atoms' orbitals, made orthogonal by Löwdin's method, and our own script averages over energy, so counts and shares are approximate.", "A shell's centre is the mean energy of the middle 80% of its filled states, over all its element's atoms, and its marks are the means around their 10% and 90% points. Its count includes its share of the bonds, so a formally empty shell has one too.", "Energies are from the Fermi level, and states are counted down to −12 eV, or −17 for Pr 5d, Ge 4s and Ge 4p. A shell may have gaps between its marks, so its centre is a mean and needn't be a level. Weight in a distant band can pull a mark far out, and the centre too.", "Densities of states are of both spins, and are converged to about 5%, except beside narrow peaks and in dips. Those at the Fermi level are averaged over about 0.1 eV, so beside a steep edge they take in its tail.", "The rest of the states lies in shells that aren't named, such as most elements' outer s, or in no orbital, as between the atoms. Most metals' empty p shells aren't projected on, so their neighbours' counts and shares take in part of that weight.", "The d shell of Pr is wide enough to take in part of the neighbours' states, so its weight in the filled states and at the Fermi level can be too high.", "The remaining notes are on the crystal's structure and ground state.", "Pr is calculated as trivalent, with its 4f electrons held in the core, so their moment and levels are left out. Its PAW file is pslibrary's, regenerated with an added f projector that was set by agreement with VASP.", "r²SCAN puts the magnetic metals Cr, Fe and Co too low in energy beside many of their compounds, so one that has been made can seem unstable, most of all where that element is among its competing phases.", "r²SCAN can give a metal moments that are too large, or that the real one lacks, and can choose the wrong order."], "values": {"filled_shells": {"Pr 5d": {"electrons_per_atom": 2.4, "centre_eV": -2.52, "lower_mark_eV": -7.9, "upper_mark_eV": -0.4}, "Fe 3d": {"electrons_per_atom": 6.7, "centre_eV": -2.72, "lower_mark_eV": -4.3, "upper_mark_eV": -0.6}, "Ge 4s": {"electrons_per_atom": 1.4, "centre_eV": -9.07, "lower_mark_eV": -10.4, "upper_mark_eV": -5.1}, "Ge 4p": {"electrons_per_atom": 3.1, "centre_eV": -3.04, "lower_mark_eV": -5.6, "upper_mark_eV": -1.0}}, "states_at_the_fermi_level_per_eV_per_atom": 0.46, "mean_states_per_eV_per_atom_in_ranges_from_the_fermi_level": {"−1.5 to 0 eV": 0.78, "−0.3 to 0 eV": 0.63, "0 to 0.3 eV": 0.28, "0 to 1.5 eV": 0.67}, "shares_at_the_fermi_level_percent": {"Fe 3d": 62, "Pr 5d": 17, "Ge 4p": 14, "Ge 4s": 1, "the rest": 6}, "states_at_the_fermi_level_per_eV_per_atom_of_its_element": {"Pr 5d": 0.39, "Fe 3d": 0.72, "Ge 4s": 0.016, "Ge 4p": 0.16}}, "structure": {"cell": {"a": 4.034, "c": 10.953}, "sites": [["Pr", "2a", 0, 0, 0], ["Fe", "4d", 0, 0.5, 0.25], ["Ge", "4e", 0, 0, 0.381]], "relaxed_in": "r²SCAN", "starting_structure": "a measured one from the Crystallography Open Database"}, "ground_state": {"method": "r²SCAN", "program": "our DFT code", "energy_above_hull_meV_per_atom": 19, "magnetic_order_without_4f_moments": "ferromagnetic"}, "notes_on_the_results": {"notes": ["Within 1.5 eV of the Fermi level the density of states, per eV and atom and averaged over about 0.1 eV, is highest (1.20) at +1.10 eV. Within 1.5 eV of the Fermi level it is lowest (0.25) at +0.20 eV."]}, "run_times": {"this_property": ["Our DFT code, r²SCAN single point with density of states (5 atoms, 9×9×9 k-mesh, 17×17×17 k-mesh for the density of states, spin-polarised): 23 s on 16 vCPUs (AMD EPYC)."]}}